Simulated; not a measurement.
{"formula": "NaMoO2(PO4)", "space_group": "P2_1/c", "property": "band gap", "method": {"name": "HSE06, without phonons or spin–orbit coupling, but for the values that name the coupling", "program": "dft"}, "notes": ["HSE06's band edges were sought on its k-mesh, at points where the ground state's bands lie at or near their edges, and where its own levels pointed to a narrower gap. So a place that symmetry doesn't fix is usually taken from those bands, and is only rough.", "Coordinates of k are in the reciprocal axes of the conventional cell."], "values": {"band_gap_eV": 4.17, "gap_type": "indirect", "valence_top_at": "Γ", "conduction_bottom_at": "zone-boundary point k = (0.5, 0, 0)", "least_direct_gap_eV": 4.24, "least_direct_gap_at": "near k = (0.19, 0, −0.19)", "band_gap_with_spin_orbit_eV": 4.17}, "structure": {"cell": {"a": 6.362, "b": 11.994, "c": 13.467, "beta": 116.48}, "sites": [["Na", "4e", 0.0718, 0.2033, 0.1121], ["Na", "4e", 0.388, 0.6736, 0.8497], ["Mo", "4e", 0.1445, 0.1039, 0.8863], ["Mo", "4e", 0.3828, 0.6057, 0.1318], ["P", "4e", 0.1856, 0.1129, 0.4353], ["P", "4e", 0.3639, 0.5423, 0.6226], ["O", "4e", 0.0241, 0.1682, 0.7582], ["O", "4e", 0.0728, 0.5757, 0.1259], ["O", "4e", 0.0981, 0.5345, 0.3578], ["O", "4e", 0.1465, 0.6185, 0.59], ["O", "4e", 0.2066, 0.2357, 0.4702], ["O", "4e", 0.2792, 0.6784, 0.0094], ["O", "4e", 0.2913, 0.0928, 0.3536], ["O", "4e", 0.2944, 0.0692, 0.0628], ["O", "4e", 0.3216, 0.0467, 0.5408], ["O", "4e", 0.472, 0.108, 0.914], ["O", "4e", 0.4632, 0.7051, 0.2334], ["O", "4e", 0.4859, 0.5265, 0.7479]], "relaxed_in": "r²SCAN", "starting_structure": "a calculated one from the Materials Project"}, "ground_state": {"method": "r²SCAN", "program": "dft", "energy_above_hull_meV_per_atom": 0, "band_gap_eV": 2.98, "magnetic_order": "none"}, "notes_on_the_results": {"notes": ["Spin–orbit coupling doesn't change the gap in r²SCAN on this structure, and so is taken not to change HSE06's."], "on_the_method": {"known_error": "In our tests on 35 oxides of early transition metals to which it gave over 4 eV, HSE06's gap was always wider than the measured one, mostly an edge of absorption, by 1.0 eV on average."}}, "run_times": {"this_property": ["HSE06 single point with band energies (72 atoms, 6 k-points, bands at 7 k-points): 77 s on 32 vCPUs (Intel Xeon).", "r²SCAN+SOC single point with band energies (72 atoms, 12 k-points, with a search for the band edges over many further k-points): 2.1 min on 16 vCPUs (Intel Xeon).", "Together these used 74 vCPU-minutes.", "Of these, the runs added for a study of the band edges with spin–orbit coupling (methods run: r²SCAN+SOC) used 33 vCPU-minutes.", "A calculation may also rest on runs that weren't added for it."]}}